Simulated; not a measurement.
{"formula": "Mn6O7F5", "space_group": "P1", "property": "relaxed structure and formation energy", "method": {"name": "r²SCAN+U (U = 1.7 eV on Mn)", "program": "dft", "known_error": "On oxides and halides with a U in our tests, it missed measured formation enthalpies by 0.03 eV per atom and volumes by 1% on average. Its competing phases and elements may have used any of our builds. Put on one zero, their energies agreed within 0.13 meV per atom in nine of ten, but about one magnetic run in fifty ended in another state."}, "notes": ["A learned potential took the relaxation's first steps, and DFT finished it. No distortion of lower symmetry was looked for, except any that an order of spins or orbitals brings, so the crystal may be unstable against one.", "The hull is built from a list of measured and predicted phases of these elements, in the same method. Most of those were relaxed by a learned potential and then loosely by DFT, which in a few left the potential's cell as it was.", "The energies of the metals with a U, and of O₂, F₂ and Cl₂, each have a shift that is fitted to measured formation enthalpies.", "In our tests on fluorides of Cr and Co, the method favoured the metal's higher valence by about 0.2 eV per metal atom, which bears on the energy above the hull.", "A label such as Mn1 counts that element's sites, in the structure's order.", "The formation energy is relative to Mn's fitted energy, O₂'s fitted energy and F₂'s fitted energy.", "In our tests on oxides, the gap in r²SCAN with a U missed measured ones by 0.5 eV on average, and was about as often too wide as too narrow.", "r²SCAN+U can choose the wrong magnetic order, or give one to a crystal that really has none."], "caution": "Some of these results are doubtful; see the notes after them.", "structure": {"cell": {"a": 5.435, "b": 5.471, "c": 7.2, "alpha": 74.59, "beta": 73.06, "gamma": 71.14}, "sites": [["Mn", "1a", 0, 0, 0], ["Mn", "1a", -0.0011, 0.9429, 0.5059], ["Mn", "1a", 0.2931, 0.2931, 0.6657], ["Mn", "1a", 0.368, 0.3156, 0.1905], ["Mn", "1a", 0.635, 0.672, 0.3372], ["Mn", "1a", 0.6464, 0.6483, 0.8263], ["O", "1a", 0.2173, 0.1765, 0.4795], ["O", "1a", 0.29, 0.6361, 0.5061], ["O", "1a", 0.3427, 0.9559, 0.8321], ["O", "1a", 0.5692, 0.5587, 0.1244], ["O", "1a", 0.6626, 0.0256, 0.1706], ["O", "1a", 0.7545, 0.7377, 0.5407], ["O", "1a", 0.9558, 0.3506, 0.8246], ["F", "1a", 0.0452, 0.6094, 0.177], ["F", "1a", 0.1314, 0.0895, 0.1941], ["F", "1a", 0.4088, 0.4004, 0.8618], ["F", "1a", 0.6804, 0.2488, 0.5128], ["F", "1a", 0.888, 0.8762, 0.8148]], "relaxed_in": "r²SCAN+U (U = 1.7 eV on Mn)", "before_relaxation": {"source": "a calculated one from the Materials Project", "space_group": "P1", "cell": {"a": 5.551, "b": 5.581, "c": 7.353, "alpha": 73.83, "beta": 72.68, "gamma": 71.25}, "sites": [["Mn", "1a", 0, 0, 0], ["Mn", "1a", 0.0071, 0.9471, 0.5068], ["Mn", "1a", 0.2998, 0.2972, 0.6657], ["Mn", "1a", 0.3681, 0.3139, 0.1862], ["Mn", "1a", 0.6435, 0.6681, 0.3397], ["Mn", "1a", 0.6507, 0.6505, 0.8279], ["O", "1a", 0.2241, 0.1851, 0.4756], ["O", "1a", 0.2983, 0.6435, 0.5089], ["O", "1a", 0.3449, 0.9581, 0.8333], ["O", "1a", 0.5712, 0.5547, 0.1279], ["O", "1a", 0.6609, 0.0235, 0.1679], ["O", "1a", 0.7628, 0.7401, 0.541], ["O", "1a", 0.9593, 0.3504, 0.827], ["F", "1a", 0.0462, 0.6154, 0.1727], ["F", "1a", 0.1274, 0.0934, 0.197], ["F", "1a", 0.4153, 0.4022, 0.8669], ["F", "1a", 0.6882, 0.2559, 0.5125], ["F", "1a", 0.8906, 0.8761, 0.8124]]}}, "values": {"formation_energy_eV_per_atom": -2.248, "energy_above_hull_meV_per_atom": 54, "band_gap_eV": 0.26, "gap_is_direct": false, "least_direct_gap_eV": 0.46, "density_g_per_cm3": 4.68, "volume_Å3_per_atom": 10.57, "magnetic_order": "ferromagnetic", "kind_of_order_is_decided_in_this_method": true, "net_moment_μB_per_formula_unit": 23.0, "dimensions_of_bonding": 3, "is_polar": true, "nearest_neighbours_Å": {"Mn–O": 1.82, "Mn–F": 1.96}, "neighbours": {"Mn1, Mn2 and Mn4": "3 O at 1.86 to 2.04 Å and 3 F at 1.96 to 2.25 Å [MnO₃F₃ octahedron, uneven bonds, angles 72 to 120°]", "Mn3": "4 O at 1.82 to 1.92 Å and 2 F at 1.98 and 2.04 Å [MnO₄F₂ octahedron, angles 77 to 102°]", "Mn5 and Mn6": "4 O at 1.92 to 2.02 Å and 2 F at 2.06 to 2.30 Å [MnO₄F₂ octahedron, uneven bonds, angles 70 to 119°]", "O1, O2, O4 and O6": "3 Mn at 1.82 to 2.04 Å", "O3, O5 and O7": "3 Mn at 1.83 to 2.01 Å", "F1 and F3": "3 Mn at 1.97 to 2.25 Å", "F2 and F5": "3 Mn at 1.96 to 2.16 Å", "F4": "3 Mn (1 at 1.98, 1 at 2.04 and 1 at 2.30 Å, the nearest two 133° apart)"}, "shortest_distances_of_other_pairs_Å": {"Mn–Mn": 2.88}, "lowest_mixture_of_other_formulas": [{"formula": "MnO2", "space_group": "P4_2/mnm", "share_of_atoms": 0.583, "formation_energy_eV_per_atom": -1.836, "structure_is_from": "the Materials Project"}, {"formula": "MnF2", "space_group": "P4_2/mnm", "share_of_atoms": 0.417, "formation_energy_eV_per_atom": -2.953, "structure_is_from": "the Materials Project"}], "energy_above_that_mixture_meV_per_atom": 54}, "notes_on_the_results": {"notes": ["Through their 3 O and 3 F, Mn1, Mn2 and Mn4 each share edges with 2 Mn, and corners with 8 Mn (Mn–O/F–Mn 117 to 138°). Through their 4 O and 2 F, Mn3, Mn5 and Mn6 each share edges with 2 Mn, and corners with 8 Mn (Mn–O/F–Mn 117 to 138°).", "Another structure of this formula, one from the Materials Project in space group Cm, lies 27 meV per atom below the crystal. That structure has a formation energy of −2.275 eV per atom and 11.0 Å³ per atom, and is listed with 18 atoms in its primitive cell. On its own mesh of k-points, that structure's gap is 1.6 eV in r²SCAN+U (a full calculation may find another magnetic order, and a gap that differs by about 1 eV).", "Occupations of the d shells' natural orbitals, out of 1 for each spin, with U = 1.7 eV on Mn: Mn1, majority 1.00, 0.99, 0.98, 0.94, 0.49 and minority 0.23, 0.13, 0.09, 0.06, 0.05; Mn2, majority 1.00, 0.99 × 2, 0.97, 0.52 and minority 0.22, 0.11, 0.09, 0.05, 0.04; Mn3, majority 0.99 × 3, 0.55, 0.54 and minority 0.28, 0.25, 0.13, 0.12, 0.08; Mn4, majority 0.99 × 2, 0.98, 0.95, 0.50 and minority 0.21, 0.13, 0.09, 0.07, 0.06. Other sites are left out.", "The electrons with a U may settle in several states, and this is the lowest that a search found in this cell.", "The band gap is indirect, from the zone-boundary point k = (0.5, 0, 0.5) to a point near k = (0.2, 0.21, 0.03). Both edges of the gap belong to the majority spin. The least direct gap within one spin lies at a point near k = (−0.33, 0.1, 0.14). Here k is in the reciprocal axes of the conventional cell."]}, "run_times": {"relaxation_and_ground_state": ["The learned potential PET-OMat, first guess at the structure, which DFT may not use (18 atoms): 5 s on 4 vCPUs (AMD EPYC).", "r²SCAN+U single point, 58 runs (spin-polarised): from 11 s (18 atoms, 112 k-points, light settings) to 2.6 min (36 atoms, 112 k-points) on 16 vCPUs, summing to 35 min.", "r²SCAN+U single point, 6 runs (18 atoms, 36 k-points, spin-polarised, light settings): 41 to 50 s each on 4 vCPUs (Intel Xeon), summing to 4.8 min.", "r²SCAN+U search for the lowest filling of the orbitals, 2 runs (18 atoms, 18 k-points, spin-polarised, light settings): 51 to 54 s each on 4 vCPUs (Intel Xeon).", "r²SCAN+U relaxation, 5 runs (spin-polarised): from 44 s (18 atoms, 108 k-points, 6 steps) to 2.8 min (36 atoms, 60 k-points, 9 steps) on 16 vCPUs (Intel Xeon), summing to 8.8 min.", "r²SCAN+U single point with band energies, 2 runs (18 atoms, 224 k-points, spin-polarised): 28 s (bands at 61 k-points) and 47 s (bands at 327 k-points) on 16 vCPUs (AMD EPYC).", "Together these used 13 vCPU-hours."]}}